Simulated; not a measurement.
{"material": "ScB₁₂ on ZnTe(001)", "family": "metallic compounds on III–V and II–VI semiconductors", "design": {"semiconductor": "ZnTe", "face": "(001)", "contact": "ScB12"}, "name": "ScB₁₂ on ZnTe(001)", "semiconductor": "ZnTe", "semiconductor_face": "(001)", "contact": "ScB12", "contact_structure": "relaxed from COD 1511397", "contact_space_group": "Fm-3m", "spin": "none, so any magnetic order is left out", "terminating_element": null, "segregated_element": null, "method": "Periodic cells of alternating semiconductor and contact, each with two interfaces and its own orientation of the contact, which takes the strain. The learned potential PET-MAD chose each cell's endings and arrangement. Our DFT code then relaxed all but the semiconductor's middle in r²SCAN (PAW, 480 eV). A barrier joins r²SCAN's Fermi level to the bulk's HSE06 band edges through the electrostatic potential in that middle, with spin–orbit coupling in the valence edge. It and the interface energy are means of the cell's two interfaces. The interface energy is against the bulk semiconductor and the strained contact, whose strain energy is the learned potential's, at the chemical potentials given, which are in the middle of any range that is left free, and against the pure element for any added atoms. That with no reservoir has each cell at the potentials that favour it least, of those that the two crystals allow. A relaxation has settled once its forces are under 0.12 eV/Å and the next step promises under 0.03 eV, or once they are under 0.35 eV/Å and two steps have gained under 0.03 eV.", "check_against_measurements": {"summary": "This method failed its comparison with measurements on such contacts. Against 47 published barriers of cleanly laid contacts on III–V crystals, nearly all pure metals and two on an antimony-covered face, it was 0.30 eV off (root mean square), and 0.19 eV too low on average. The difference between two contacts on one crystal was 0.22 eV off, which is worse than the 0.17 eV of predicting none, though the difference between two semiconductors under one metal did beat that. These compounds, the ordered alloys and interface energies are unchecked. So these values are this method's, and aren't known to be a real contact's.", "properties": {}}, "notes": ["every interface is clean and at 0 K; the search lets the outer 3 to 4 Å of each crystal mix, which for a reactive metal can take up most or all of the contact, as that may be only 11 Å thick", "the search is short and can miss the lowest arrangement, and the barriers have no image lowering or band bending", "the k-mesh is shifted to leave out the zone's centre, so states at a band's very edge aren't sampled; a negative barrier means that the Fermi level lies in the band, and its size is rough", "VASP supplied the band edges' small steps from the k-mesh to the true extrema, and the spin–orbit shift", "the comparison with measurements above has no II–VI crystal; in a separate one, electron barriers on ZnS, ZnTe and CdTe were nearly 0.4 eV too low"], "caution": "Some of these results are doubtful; see the notes after them.", "electron_barrier_eV": 0.99, "hole_barrier_eV": 0.97, "hse06_band_gap_eV": 1.96, "interface_energy_J_per_m2": 1.59, "interface_energy_with_no_reservoir_J_per_m2": 2.45, "values_are": "means over the cells", "cells_without_a_result": 0, "barrier_standard_error_eV": 0.11, "barrier_standard_error_is": "from the difference between a cell's two interfaces", "chemical_potentials_against_the_elements_eV": {"Zn": -0.57, "Te": -0.57, "Sc": -1.49, "B": -0.12}, "cells": [{"contact_face": "(111)", "contact_strains_percent": [-0.8, -4.6], "area_angstrom2": 112.2, "formula": "B180Sc23Te48Zn54", "electron_barrier_eV": 0.89, "hole_barrier_eV": 1.06, "interface_energy_J_per_m2": 1.4, "rough_electron_barriers_at_the_semiconductors_upper_and_lower_faces_from_the_field_in_its_middle_eV": [0.99, 0.8], "k_mesh": [4, 2, 1], "largest_force_eV_per_angstrom": 0.204, "relaxation_settled": false, "thickest_mixed_layer_angstrom": 1.3, "contact_atoms": 203, "contact_atoms_over_3.6_angstrom_from_the_semiconductors": 100, "structure_from_the_learned_potential": {"lattice_angstrom": [[-8.647, 0.0, 0.0], [-4.324, -12.971, 0.0], [5.629, 5.706, 39.759]], "species": ["B", "B", "B", "B", "B", "B", "B", "B", "B", "B", "B", "B", "B", "B", "B", "B", "B", "B", "B", "B", "B", "B", "B", "B", "B", "B", "B", "B", "B", "B", "B", "B", "B", "B", "B", "B", "B", "B", "B", "B", "B", "B", "B", "B", "B", "Sc", "Sc", "Sc", "Sc", "Sc", "Zn", "Zn", "Zn", "Zn", "Zn", "Zn", "Sc", "Sc", "Te", "Te", "Te", "Te", "Te", "Te", "Zn", "Zn", "Zn", "Zn", "Zn", "Zn", "Te", "Te", "Te", "Te", "Te", "Te", "Zn", "Zn", "Zn", "Zn", "Zn", "Zn", "Te", "Te", "Te", "Te", "Te", "Te", "Zn", "Zn", "Zn", "Zn", "Zn", "Zn", "Te", "Te", "Te", "Te", "Te", "Te", "Zn", "Zn", "Zn", "Zn", "Zn", "Zn", "Te", "Te", "Te", "Te", "Te", "Te", "Zn", "Zn", "Zn", "Zn", "Zn", "Zn", "Te", "Te", "Te", "Te", "Te", "Te", "Zn", "Zn", "Zn", "Zn", "Zn", "Zn", "Te", "Te", "Te", "Te", "Te", "Te", "Zn", "Zn", "Zn", "Zn", "Zn", "Zn", "Te", "Te", "Te", "Te", "Te", "Te", "Sc", "Zn", "Zn", "Zn", "Zn", "Zn", "Zn", "Sc", "Sc", "Sc", "Sc", "Sc", "B", "B", "B", "B", "B", "B", "B", "B", "B", "B", "B", "B", "B", "B", "B", "B", "B", "B", "B", "B", "B", "B", "B", "B", "B", "B", "B", "B", "B", "B", "B", "B", "B", "B", "B", "B", "B", "B", "B", "B", "B", "B", "B", "B", "B", "B", "B", "B", "B", "B", "B", "B", "B", "B", "B", "B", "B", "B", "B", "B", "Sc", "Sc", "Sc", "Sc", "Sc", "B", "B", "B", "B", "B", "B", "B", "B", "B", "B", "B", "B", "B", "B", "B", "B", "B", "B", "B", "B", "B", "B", "B", "B", "B", "B", "B", "B", "B", "B", "B", "B", "B", "B", "B", "B", "B", "B", "B", "B", "B", "B", "B", "B", "B", "B", "B", "B", "B", "B", "B", "B", "B", "B", "B", "B", "B", "B", "B", "B", "Sc", "Sc", "Sc", "Sc", "Sc", "B", "B", "B", "B", "B", "B", "B", "B", "B", "B", "B", "B", "B", "B", "B"], "cartesian_positions_angstrom": [[-7.445, -10.863, -15.124], [-7.355, -5.668, -14.996], [-6.011, -11.697, -15.036], [-2.989, -8.097, -14.585], [-5.998, -6.631, -15.1], [-7.392, -0.357, -14.85], [-3.105, -3.055, -14.861], [-8.671, -8.217, -15.052], [-4.552, -0.36, -14.793], [-10.156, -8.969, -14.592], [-8.84, -2.968, -14.936], [-1.659, -3.865, -14.906], [-10.325, -5.617, -14.974], [-4.62, -5.686, -14.658], [-8.836, -6.516, -15.009], [-6.007, -1.274, -14.78], [-10.299, -10.657, -15.068], [-8.813, -1.304, -14.982], [-8.912, -11.616, -14.701], [-4.363, -9.088, -15.048], [-5.842, -8.338, -14.596], [-4.515, -10.782, -14.998], [-3.114, -6.429, -15.088], [-11.673, -11.601, -14.984], [-4.584, -3.963, -14.735], [-6.022, -3.025, -14.821], [-7.3, -9.226, -14.582], [-7.405, -3.932, -14.898], [-3.08, -1.289, -14.826], [-1.637, -0.451, -14.817], [-5.486, -7.035, -13.492], [-4.313, -8.368, -13.46], [-5.546, -12.395, -13.468], [-8.316, -5.61, -13.515], [-8.098, -10.635, -13.467], [-8.498, -0.454, -13.458], [-9.773, -10.22, -13.424], [-3.786, -6.685, -13.479], [-9.911, -4.805, -13.449], [-8.581, -8.946, -13.426], [-8.444, -3.818, -13.442], [-4.056, -1.239, -13.318], [-4.008, -3.061, -13.296], [-5.578, -2.19, -13.3], [-3.983, -11.665, -13.481], [-10.176, -7.233, -12.889], [-6.046, -4.699, -12.934], [-10.337, -12.55, -12.953], [-1.624, -2.129, -13.026], [-5.852, -10.082, -12.799], [-7.425, -7.307, -12.387], [-7.345, -12.387, -12.339], [-11.618, -10.13, -12.313], [-7.52, -2.052, -12.333], [-3.077, -4.81, -12.226], [-4.492, -7.27, -11.469], [-8.836, -4.792, -11.344], [-4.462, -2.062, -11.124], [-10.792, -8.497, -10.15], [-6.398, 0.025, -10.057], [-6.375, -4.246, -9.957], [-6.368, -8.731, -10.095], [-2.223, -0.212, -9.96], [-2.348, -4.104, -9.694], [-8.611, -0.022, -8.551], [-8.625, -8.628, -8.557], [-4.234, -8.705, -8.486], [-8.639, -12.916, -8.416], [-8.63, -4.231, -8.274], [-4.437, -4.39, -8.107], [-8.636, -6.488, -6.945], [-8.634, -2.076, -6.868], [-4.33, -6.61, -6.845], [-4.352, -2.113, -6.833], [-8.64, -10.746, -6.93], [-4.305, -10.852, -6.955], [-6.486, -10.809, -5.35], [-6.486, -6.486, -5.35], [-10.809, -10.809, -5.35], [-2.162, -6.486, -5.35], [-2.162, -2.162, -5.35], [-6.486, -2.162, -5.35], [-6.486, -8.647, -3.822], [-6.486, -4.324, -3.822], [-10.809, -8.647, -3.822], [-2.162, -4.324, -3.822], [-2.162, 0.0, -3.822], [-6.486, 0.0, -3.822], [-4.324, -12.971, -2.293], [-4.324, -8.647, -2.293], [-8.647, -12.971, -2.293], [-8.647, -8.647, -2.293], [-8.647, -4.324, -2.293], [-4.324, -4.324, -2.293], [-4.324, -10.809, -0.764], [-4.324, -6.486, -0.764], [-8.647, -10.809, -0.764], [-8.647, -6.486, -0.764], [-8.647, -2.162, -0.764], [-4.324, -2.162, -0.764], [-6.486, -2.162, 0.764], [-10.809, -10.809, 0.764], [-2.162, -2.162, 0.764], [-6.486, -10.809, 0.764], [-6.486, -6.486, 0.764], [-2.162, -6.486, 0.764], [-6.486, 0.0, 2.293], [-10.809, -8.647, 2.293], [-2.162, 0.0, 2.293], [-6.486, -8.647, 2.293], [-6.486, -4.324, 2.293], [-2.162, -4.324, 2.293], [-4.324, -4.324, 3.822], [-8.647, -12.971, 3.822], [-8.647, -4.324, 3.822], [-4.324, -12.971, 3.822], [-4.324, -8.647, 3.822], [-8.647, -8.647, 3.822], [-4.324, -2.162, 5.35], [-8.647, -10.809, 5.35], [-8.647, -2.162, 5.35], [-4.324, -10.809, 5.35], [-4.324, -6.486, 5.35], [-8.647, -6.486, 5.35], [-10.819, -6.446, 6.868], [-2.176, -2.182, 6.883], [-6.475, -6.501, 6.855], [-6.476, -2.16, 6.862], [-10.805, -10.82, 6.859], [-6.488, -10.809, 6.862], [-6.512, -4.339, 8.37], [-10.76, -8.64, 8.36], [-6.446, -8.653, 8.403], [-10.751, -12.974, 8.407], [-6.491, -12.964, 8.408], [-2.226, -4.323, 8.46], [-8.63, -0.071, 9.845], [-8.628, -4.416, 9.908], [-4.221, -8.725, 9.89], [-8.62, -8.458, 9.915], [-4.432, -4.416, 9.969], [-8.605, -12.871, 9.993], [-8.612, -2.222, 11.452], [-4.011, -10.954, 11.431], [-4.471, -2.123, 11.452], [-8.554, -10.58, 11.514], [-9.057, -6.396, 11.528], [-4.631, -6.676, 11.48], [-6.079, -9.296, 12.549], [-2.228, -2.545, 12.687], [-7.568, -6.689, 13.737], [-7.533, -12.065, 13.772], [-7.44, -1.486, 13.835], [-11.602, -9.404, 13.843], [-3.283, -4.648, 13.695], [-9.002, -4.377, 14.015], [-4.496, -11.864, 14.262], [-8.904, -9.518, 14.376], [-4.717, -1.452, 14.337], [-4.6, -6.893, 14.326], [-2.381, -0.893, 14.825], [-6.238, -3.265, 14.846], [-5.09, -4.587, 14.866], [-6.584, -8.49, 14.716], [-4.996, -9.353, 14.718], [-2.405, -6.132, 14.994], [-10.672, -11.047, 14.968], [-9.34, -12.11, 14.92], [-6.5, -10.31, 14.714], [-10.546, -7.787, 14.982], [-6.793, -4.948, 14.911], [-9.383, -6.472, 15.053], [-6.608, 0.174, 14.978], [-1.819, -2.533, 14.826], [-0.687, -1.168, 14.91], [-8.954, -2.593, 15.893], [-7.538, -3.576, 15.97], [-9.017, -7.762, 16.168], [-3.072, -0.678, 16.479], [-11.838, -11.217, 16.251], [-7.537, -8.549, 16.203], [-4.56, -10.259, 16.231], [-1.531, 0.053, 16.065], [-3.085, -5.84, 16.618], [-4.539, 0.15, 16.522], [-4.512, -4.929, 16.53], [-5.979, -11.212, 16.146], [-1.76, -3.391, 16.332], [-4.668, -3.271, 15.965], [-5.906, -5.924, 16.122], [-4.548, -8.503, 16.212], [-6.008, -0.823, 16.355], [-10.23, -5.115, 16.182], [-10.483, -8.549, 16.584], [-8.935, -11.093, 16.273], [-3.172, -2.372, 15.986], [-6.033, -7.637, 16.207], [-3.177, -7.544, 16.188], [-8.857, -6.113, 16.699], [-6.157, -2.524, 16.444], [-7.462, -10.297, 16.285], [-10.446, -10.267, 16.581], [-7.41, -5.232, 16.582], [-7.438, 0.038, 16.581], [-8.816, -0.937, 16.561], [-0.946, -2.358, 17.597], [-5.715, 0.011, 17.831], [-5.642, -10.326, 17.67], [-9.703, -7.523, 17.782], [-5.73, -5.186, 17.723], [-2.651, -1.906, 17.643], [-11.333, -11.796, 17.825], [-7.047, -9.32, 17.72], [-2.712, -7.038, 17.815], [-7.01, -4.0, 17.695], [-1.412, -0.69, 17.699], [-9.708, -11.235, 17.831], [-5.518, -8.534, 17.694], [-10.169, -5.798, 17.794], [-5.336, -3.505, 17.651], [-7.363, -6.934, 18.541], [-3.329, -4.39, 18.659], [-7.535, -1.437, 18.595], [-7.478, -11.959, 18.567], [-11.885, -9.448, 18.51], [-9.214, -3.143, 19.119], [-5.204, -0.918, 19.179], [-5.181, -11.117, 19.107], [-9.431, -8.516, 19.142], [-5.152, -5.99, 19.172], [-7.964, -4.289, 19.095], [-3.592, -1.684, 19.044], [-12.297, -11.896, 19.196], [-7.896, -9.293, 19.181], [-3.621, -6.951, 19.236], [-9.661, -4.837, 19.157], [-4.953, -2.677, 19.129], [-0.837, 0.107, 19.146], [-9.321, -10.289, 19.18], [-5.138, -7.735, 19.147], [-7.451, -4.978, 20.604], [-3.26, -2.625, 20.457], [-7.465, 0.081, 20.575], [-7.471, -10.298, 20.558], [-3.092, -7.621, 20.787], [-1.817, -3.466, 20.304], [-6.049, -0.754, 20.715], [-6.055, -11.119, 20.632], [-10.309, -8.463, 20.708], [-6.119, -5.973, 20.619], [-8.842, -5.895, 20.356], [-4.791, -3.426, 20.727], [-9.0, -0.741, 20.699], [-8.917, -11.196, 20.61], [-4.49, -8.58, 20.509], [-9.124, -2.431, 20.727], [-4.609, 0.106, 20.533], [-4.546, -10.26, 20.506], [-8.805, -7.607, 20.466], [-4.65, -5.117, 20.709], [-7.611, -3.215, 20.405], [-3.176, -0.832, 20.548], [-11.762, -11.166, 20.7], [-7.401, -8.596, 20.73], [-3.116, -5.923, 20.605], [-10.321, -5.12, 20.749], [-6.156, -2.411, 20.346], [-1.818, 0.106, 20.584], [-10.378, -10.262, 20.608], [-5.995, -7.753, 20.728], [-8.637, -5.074, 21.931], [-4.096, -2.567, 22.048], [-8.299, 0.174, 22.078], [-8.424, -10.24, 22.016], [-4.252, -7.802, 22.08], [-9.977, -3.899, 21.964], [-5.662, -1.941, 21.982], [-5.585, -12.093, 22.024], [-9.954, -9.441, 22.086], [-5.583, -6.734, 22.07], [-8.403, -3.304, 22.019], [-4.278, -0.803, 21.986], [-4.203, -11.06, 22.067], [-8.578, -8.45, 22.003], [-3.967, -6.06, 22.092], [-6.084, -9.438, 22.82], [-10.419, -6.992, 22.819], [-6.139, -4.376, 22.659], [-1.835, -1.471, 22.643], [-10.348, -11.86, 22.685], [-8.084, -5.918, 23.298], [-3.856, -3.464, 23.496], [-7.738, -0.698, 23.482], [-7.994, -11.114, 23.383], [-3.749, -8.562, 23.507], [-6.579, -6.794, 23.395], [-2.198, -3.882, 23.481], [-6.52, -1.97, 23.494], [-6.558, -12.059, 23.364], [-10.886, -9.415, 23.46], [-8.1, -7.643, 23.403], [-3.406, -5.168, 23.48], [-8.171, -2.421, 23.483], [-3.766, 0.101, 23.327], [-3.697, -10.328, 23.511]]}, "structure_relaxed_in_r2scan": {"lattice_angstrom": [[-8.647, 0.0, 0.0], [-4.324, -12.971, 0.0], [5.728, 6.212, 39.841]], "species": ["B", "B", "B", "B", "B", "B", "B", "B", "B", "B", "B", "B", "B", "B", "B", "B", "B", "B", "B", "B", "B", "B", "B", "B", "B", "B", "B", "B", "B", "B", "B", "B", "B", "B", "B", "B", "B", "B", "B", "B", "B", "B", "B", "B", "B", "Sc", "Sc", "Sc", "Sc", "Sc", "Zn", "Zn", "Zn", "Zn", "Zn", "Zn", "Sc", "Sc", "Te", "Te", "Te", "Te", "Te", "Te", "Zn", "Zn", "Zn", "Zn", "Zn", "Zn", "Te", "Te", "Te", "Te", "Te", "Te", "Zn", "Zn", "Zn", "Zn", "Zn", "Zn", "Te", "Te", "Te", "Te", "Te", "Te", "Zn", "Zn", "Zn", "Zn", "Zn", "Zn", "Te", "Te", "Te", "Te", "Te", "Te", "Zn", "Zn", "Zn", "Zn", "Zn", "Zn", "Te", "Te", "Te", "Te", "Te", "Te", "Zn", "Zn", "Zn", "Zn", "Zn", "Zn", "Te", "Te", "Te", "Te", "Te", "Te", "Zn", "Zn", "Zn", "Zn", "Zn", "Zn", "Te", "Te", "Te", "Te", "Te", "Te", "Zn", "Zn", "Zn", "Zn", "Zn", "Zn", "Te", "Te", "Te", "Te", "Te", "Te", "Sc", "Zn", "Zn", "Zn", "Zn", "Zn", "Zn", "Sc", "Sc", "Sc", "Sc", "Sc", "B", "B", "B", "B", "B", "B", "B", "B", "B", "B", "B", "B", "B", "B", "B", "B", "B", "B", "B", "B", "B", "B", "B", "B", "B", "B", "B", "B", "B", "B", "B", "B", "B", "B", "B", "B", "B", "B", "B", "B", "B", "B", "B", "B", "B", "B", "B", "B", "B", "B", "B", "B", "B", "B", "B", "B", "B", "B", "B", "B", "Sc", "Sc", "Sc", "Sc", "Sc", "B", "B", "B", "B", "B", "B", "B", "B", "B", "B", "B", "B", "B", "B", "B", "B", "B", "B", "B", "B", "B", "B", "B", "B", "B", "B", "B", "B", "B", "B", "B", "B", "B", "B", "B", "B", "B", "B", "B", "B", "B", "B", "B", "B", "B", "B", "B", "B", "B", "B", "B", "B", "B", "B", "B", "B", "B", "B", "B", "B", "Sc", "Sc", "Sc", "Sc", "Sc", "B", "B", "B", "B", "B", "B", "B", "B", "B", "B", "B", "B", "B", "B", "B"], "cartesian_positions_angstrom": [[-7.506, -11.139, -14.978], [-7.524, -5.973, -14.855], [-6.127, -12.034, -14.924], [-3.194, -8.62, -14.941], [-6.124, -6.839, -14.877], [-7.538, -0.789, -14.876], [-3.214, -3.339, -14.89], [-9.001, -8.494, -14.922], [-4.649, -0.697, -14.906], [-10.426, -9.443, -15.012], [-9.016, -3.386, -14.933], [-1.845, -4.237, -14.835], [-10.517, -5.993, -14.928], [-4.677, -5.936, -14.834], [-9.024, -6.835, -14.963], [-6.109, -1.611, -14.908], [-10.446, -11.156, -14.927], [-8.98, -1.724, -14.901], [-8.972, -12.01, -14.979], [-4.68, -9.5, -14.895], [-6.139, -8.577, -15.042], [-4.662, -11.171, -14.94], [-3.237, -6.873, -14.997], [-11.836, -12.033, -14.964], [-4.672, -4.253, -14.833], [-6.137, -3.369, -14.829], [-7.56, -9.402, -15.013], [-7.536, -4.255, -14.842], [-3.176, -1.616, -14.884], [-1.77, -0.791, -14.95], [-5.688, -7.846, -13.508], [-4.146, -8.646, -13.425], [-5.693, -12.87, -13.45], [-8.527, -6.054, -13.409], [-8.483, -11.15, -13.49], [-8.583, -0.846, -13.415], [-9.982, -10.291, -13.472], [-4.192, -6.901, -13.438], [-10.096, -5.231, -13.397], [-8.512, -9.399, -13.482], [-8.603, -4.248, -13.384], [-4.175, -1.557, -13.4], [-4.181, -3.367, -13.352], [-5.702, -2.46, -13.363], [-4.154, -12.063, -13.466], [-10.444, -7.815, -13.03], [-6.149, -5.073, -13.039], [-10.42, -12.804, -13.02], [-1.791, -2.454, -12.99], [-6.098, -10.329, -13.011], [-7.571, -7.812, -12.438], [-7.535, -12.778, -12.391], [-11.841, -10.34, -12.462], [-7.626, -2.482, -12.385], [-3.309, -5.142, -12.275], [-5.114, -7.214, -11.462], [-9.068, -5.342, -11.301], [-4.654, -2.301, -11.21], [-10.523, -8.227, -10.08], [-6.407, -0.082, -10.054], [-6.553, -4.411, -10.002], [-6.223, -9.013, -9.967], [-2.342, -0.133, -9.921], [-2.442, -3.991, -9.857], [-8.656, -0.029, -8.644], [-8.473, -8.619, -8.509], [-4.005, -8.677, -8.511], [-8.713, -12.888, -8.378], [-8.72, -4.218, -8.289], [-4.49, -4.369, -8.174], [-8.626, -6.465, -6.905], [-8.653, -2.067, -6.88], [-4.32, -6.579, -6.865], [-4.369, -2.126, -6.83], [-8.641, -10.733, -6.878], [-4.262, -10.852, -6.961], [-6.486, -10.809, -5.35], [-6.486, -6.486, -5.35], [-10.809, -10.809, -5.35], [-2.162, -6.486, -5.35], [-2.162, -2.162, -5.35], [-6.486, -2.162, -5.35], [-6.486, -8.647, -3.822], [-6.486, -4.324, -3.822], [-10.809, -8.647, -3.822], [-2.162, -4.324, -3.822], [-2.162, 0.0, -3.822], [-6.486, 0.0, -3.822], [-4.324, -12.971, -2.293], [-4.324, -8.647, -2.293], [-8.647, -12.971, -2.293], [-8.647, -8.647, -2.293], [-8.647, -4.324, -2.293], [-4.324, -4.324, -2.293], [-4.324, -10.809, -0.764], [-4.324, -6.486, -0.764], [-8.647, -10.809, -0.764], [-8.647, -6.486, -0.764], [-8.647, -2.162, -0.764], [-4.324, -2.162, -0.764], [-6.486, -2.162, 0.764], [-10.809, -10.809, 0.764], [-2.162, -2.162, 0.764], [-6.486, -10.809, 0.764], [-6.486, -6.486, 0.764], [-2.162, -6.486, 0.764], [-6.486, 0.0, 2.293], [-10.809, -8.647, 2.293], [-2.162, 0.0, 2.293], [-6.486, -8.647, 2.293], [-6.486, -4.324, 2.293], [-2.162, -4.324, 2.293], [-4.324, -4.324, 3.822], [-8.647, -12.971, 3.822], [-8.647, -4.324, 3.822], [-4.324, -12.971, 3.822], [-4.324, -8.647, 3.822], [-8.647, -8.647, 3.822], [-4.324, -2.162, 5.35], [-8.647, -10.809, 5.35], [-8.647, -2.162, 5.35], [-4.324, -10.809, 5.35], [-4.324, -6.486, 5.35], [-8.647, -6.486, 5.35], [-10.818, -6.456, 6.891], [-2.178, -2.201, 6.901], [-6.477, -6.484, 6.866], [-6.476, -2.148, 6.882], [-10.808, -10.82, 6.878], [-6.489, -10.808, 6.872], [-6.516, -4.324, 8.388], [-10.732, -8.645, 8.378], [-6.415, -8.645, 8.378], [-10.77, -12.967, 8.43], [-6.506, -12.973, 8.402], [-2.23, -4.335, 8.479], [-8.667, -0.051, 9.87], [-8.639, -4.417, 9.942], [-4.204, -8.718, 9.894], [-8.561, -8.477, 9.91], [-4.436, -4.412, 10.006], [-8.602, -12.88, 10.015], [-8.64, -2.21, 11.486], [-4.073, -10.923, 11.436], [-4.543, -2.124, 11.484], [-8.544, -10.598, 11.518], [-8.984, -6.439, 11.52], [-4.61, -6.676, 11.494], [-6.111, -9.262, 12.609], [-2.28, -2.194, 12.752], [-7.574, -6.595, 13.792], [-7.539, -11.898, 13.785], [-7.383, -1.469, 13.868], [-11.654, -9.326, 13.868], [-3.271, -4.433, 13.842], [-8.989, -4.235, 14.124], [-4.526, -11.806, 14.316], [-8.958, -9.454, 14.482], [-4.673, -1.38, 14.436], [-4.567, -6.821, 14.358], [-2.239, -0.661, 14.74], [-6.239, -3.192, 14.935], [-5.087, -4.496, 14.961], [-6.579, -8.416, 14.752], [-4.996, -9.274, 14.756], [-2.371, -6.002, 15.001], [-10.818, -11.024, 14.928], [-9.364, -11.92, 14.911], [-6.49, -10.228, 14.787], [-10.578, -7.658, 14.978], [-6.788, -4.856, 14.97], [-9.363, -6.377, 15.071], [-6.554, 0.192, 14.988], [-1.92, -2.378, 14.883], [-0.63, -1.151, 14.931], [-8.936, -2.495, 15.964], [-7.538, -3.494, 16.054], [-8.949, -7.649, 16.22], [-3.186, -0.624, 16.255], [-11.838, -11.09, 16.365], [-7.509, -8.5, 16.27], [-4.562, -10.187, 16.29], [-1.609, 0.163, 16.212], [-3.087, -5.741, 16.6], [-4.622, 0.175, 16.388], [-4.55, -4.871, 16.625], [-5.988, -11.133, 16.261], [-1.716, -3.334, 16.286], [-4.671, -3.216, 16.11], [-5.914, -5.873, 16.165], [-4.523, -8.423, 16.239], [-6.064, -0.796, 16.41], [-10.207, -5.023, 16.193], [-10.404, -8.478, 16.504], [-8.938, -11.057, 16.418], [-3.191, -2.361, 16.227], [-6.006, -7.578, 16.238], [-3.149, -7.473, 16.305], [-8.849, -6.001, 16.709], [-6.188, -2.48, 16.564], [-7.494, -10.246, 16.308], [-10.403, -10.138, 16.413], [-7.382, -5.14, 16.652], [-7.453, 0.12, 16.597], [-8.847, -0.819, 16.598], [-1.06, -2.286, 17.668], [-5.742, 0.147, 17.822], [-5.562, -10.262, 17.773], [-9.719, -7.405, 17.807], [-5.844, -5.147, 17.782], [-2.732, -1.442, 17.732], [-11.464, -11.834, 17.94], [-7.032, -9.382, 17.772], [-2.735, -6.744, 17.916], [-7.026, -3.896, 17.768], [-1.282, -0.574, 17.86], [-9.98, -10.986, 17.87], [-5.483, -8.497, 17.745], [-10.078, -5.682, 17.842], [-5.328, -3.465, 17.746], [-7.364, -7.006, 18.285], [-3.05, -3.979, 18.321], [-7.618, -1.258, 18.629], [-7.416, -11.866, 18.239], [-11.914, -9.446, 18.36], [-9.232, -3.092, 19.182], [-5.324, -0.82, 19.194], [-5.192, -10.991, 19.287], [-9.206, -8.308, 19.207], [-5.398, -5.985, 19.27], [-7.949, -4.211, 19.177], [-3.655, -1.262, 19.155], [-12.332, -11.838, 19.358], [-7.96, -9.512, 19.2], [-3.707, -6.467, 19.261], [-9.63, -4.801, 19.27], [-4.841, -2.524, 19.161], [-0.88, 0.234, 19.327], [-9.629, -10.016, 19.226], [-4.954, -7.68, 19.21], [-7.459, -4.779, 20.83], [-3.271, -2.498, 20.309], [-7.471, 0.221, 20.782], [-7.456, -9.972, 20.848], [-3.31, -7.721, 20.39], [-1.836, -3.418, 20.337], [-5.971, -0.534, 20.8], [-6.114, -10.953, 20.825], [-10.492, -8.592, 20.348], [-6.034, -5.687, 20.894], [-8.876, -5.851, 20.534], [-4.729, -3.279, 20.703], [-8.974, -0.677, 20.755], [-8.765, -11.019, 20.366], [-4.837, -8.399, 20.825], [-9.15, -2.369, 20.819], [-4.441, 0.206, 20.325], [-4.639, -10.081, 20.728], [-9.098, -7.545, 20.75], [-4.532, -4.983, 20.472], [-7.607, -3.067, 20.399], [-3.125, -0.82, 20.807], [-11.799, -11.017, 20.825], [-7.614, -8.291, 20.374], [-3.141, -6.018, 20.879], [-10.363, -5.094, 20.861], [-6.122, -2.227, 20.325], [-1.802, 0.197, 20.819], [-10.3, -10.277, 20.84], [-6.191, -7.361, 20.384], [-8.686, -5.036, 22.043], [-3.93, -2.238, 21.934], [-8.51, 0.237, 22.186], [-8.744, -10.26, 21.997], [-3.984, -7.433, 22.012], [-9.96, -3.824, 21.985], [-5.605, -1.781, 21.96], [-5.688, -11.874, 22.23], [-9.959, -9.022, 21.998], [-5.644, -6.967, 22.019], [-8.301, -3.345, 21.993], [-4.405, -0.534, 21.957], [-4.236, -10.955, 22.202], [-8.289, -8.552, 21.979], [-4.408, -5.733, 22.034], [-6.106, -9.375, 23.028], [-10.447, -6.671, 22.999], [-6.171, -4.126, 22.994], [-1.77, -1.382, 22.965], [-10.533, -11.849, 23.016], [-8.109, -5.894, 23.434], [-3.614, -3.083, 23.407], [-7.987, -0.66, 23.524], [-8.208, -11.016, 23.466], [-3.689, -8.3, 23.47], [-6.554, -6.754, 23.433], [-2.232, -4.083, 23.378], [-6.519, -1.62, 23.394], [-6.684, -11.876, 23.545], [-10.858, -9.173, 23.46], [-7.983, -7.677, 23.435], [-3.817, -4.86, 23.413], [-7.987, -2.46, 23.428], [-3.874, 0.223, 23.423], [-3.713, -10.08, 23.544]]}}, {"contact_face": "(110)", "contact_strains_percent": [1.2, -4.6], "area_angstrom2": 112.2, "formula": "B186Sc21Te54Zn53", "electron_barrier_eV": 1.08, "hole_barrier_eV": 0.88, "interface_energy_J_per_m2": 1.78, "rough_electron_barriers_at_the_semiconductors_upper_and_lower_faces_from_the_field_in_its_middle_eV": [0.88, 1.27], "k_mesh": [4, 2, 1], "largest_force_eV_per_angstrom": 0.086, "relaxation_settled": true, "thickest_mixed_layer_angstrom": 0.0, "contact_atoms": 207, "contact_atoms_over_3.6_angstrom_from_the_semiconductors": 145, "structure_from_the_learned_potential": {"lattice_angstrom": [[8.647, 0.0, 0.0], [0.0, 12.971, 0.0], [1.407, 1.074, 42.487]], "species": ["Sc", "Sc", "Sc", "B", "B", "B", "B", "B", "B", "B", "B", "B", "B", "B", "B", "B", "B", "B", "B", "B", "B", "B", "B", "B", "B", "B", "B", "B", "B", "B", "B", "B", "B", "B", "B", "B", "B", "B", "B", "Sc", "Sc", "B", "B", "Sc", "B", "B", "B", "B", "Sc", "Zn", "Te", "Te", "Te", "Te", "Te", "Te", "Zn", "Zn", "Zn", "Zn", "Zn", "Te", "Te", "Te", "Te", "Te", "Te", "Zn", "Zn", "Zn", "Zn", "Zn", "Zn", "Te", "Te", "Te", "Te", "Te", "Te", "Zn", "Zn", "Zn", "Zn", "Zn", "Zn", "Te", "Te", "Te", "Te", "Te", "Te", "Zn", "Zn", "Zn", "Zn", "Zn", "Zn", "Te", "Te", "Te", "Te", "Te", "Te", "Zn", "Zn", "Zn", "Zn", "Zn", "Zn", "Te", "Te", "Te", "Te", "Te", "Te", "Zn", "Zn", "Zn", "Zn", "Zn", "Zn", "Te", "Te", "Te", "Te", "Te", "Te", "Zn", "Zn", "Zn", "Zn", "Zn", "Zn", "Te", "Te", "Te", "Te", "Te", "Te", "Zn", "Zn", "Zn", "Zn", "Zn", "Zn", "Te", "Te", "Te", "Te", "Te", "Te", "Zn", "Zn", "Zn", "Zn", "Zn", "Sc", "Sc", "B", "B", "B", "Sc", "Sc", "Sc", "B", "B", "B", "B", "B", "B", "B", "B", "B", "B", "B", "B", "B", "B", "B", "B", "B", "B", "B", "B", "B", "B", "B", "B", "B", "B", "B", "B", "B", "B", "B", "B", "B", "Sc", "B", "Sc", "Sc", "B", "B", "B", "B", "B", "B", "B", "B", "B", "B", "B", "B", "B", "B", "B", "B", "B", "B", "B", "B", "B", "B", "B", "B", "B", "B", "B", "B", "B", "B", "B", "B", "B", "B", "B", "Sc", "Sc", "Sc", "B", "B", "B", "B", "B", "B", "B", "B", "B", "B", "B", "B", "B", "B", "B", "B", "B", "B", "B", "B", "B", "B", "B", "B", "B", "B", "B", "B", "B", "B", "B", "B", "B", "B", "B", "B", "Sc", "Sc", "Sc", "B", "B", "B", "B", "B", "B", "B", "B", "B", "B", "B", "B", "B", "B", "B", "B", "B", "B", "B", "B", "B", "B", "B", "B", "B", "B", "B", "B", "B", "B", "B", "B", "B", "B", "B", "B"], "cartesian_positions_angstrom": [[6.276, 12.544, -17.837], [0.51, 8.062, -17.636], [3.417, 3.51, -17.76], [5.322, 7.522, -17.572], [4.364, 8.895, -17.599], [8.128, 3.102, -17.547], [7.288, 4.598, -17.517], [1.469, 0.168, -17.247], [2.43, 11.717, -17.22], [7.673, 10.066, -17.094], [2.356, 5.702, -16.797], [4.924, 1.644, -17.016], [4.138, 11.785, -16.872], [8.464, 0.036, -16.795], [2.111, 1.716, -16.773], [1.794, 10.116, -16.854], [8.007, 6.058, -16.774], [1.009, 3.052, -16.728], [5.66, 4.493, -16.852], [7.676, 1.605, -16.726], [6.838, 7.385, -16.704], [4.893, 10.274, -16.635], [2.873, 8.803, -16.628], [5.005, 6.166, -16.548], [7.864, 11.472, -16.149], [0.31, 9.991, -16.031], [4.71, 0.28, -16.032], [0.645, 1.355, -15.969], [3.232, 10.539, -15.958], [0.864, 6.113, -16.015], [1.516, 4.456, -15.897], [6.605, 5.684, -15.99], [7.441, 8.854, -15.893], [5.173, 2.976, -15.966], [3.582, 1.751, -15.923], [6.225, 1.476, -15.886], [2.32, 7.286, -15.818], [6.418, 10.328, -15.88], [3.553, 6.124, -15.569], [4.884, 8.266, -15.235], [7.975, 3.905, -15.206], [2.968, 4.553, -15.149], [6.105, 0.06, -14.939], [1.026, 11.857, -14.786], [3.825, 3.061, -14.867], [0.87, 7.486, -14.679], [0.131, 9.005, -14.632], [6.933, 11.597, -14.683], [5.121, 4.908, -14.33], [3.986, 0.346, -14.069], [0.393, 1.504, -13.588], [3.435, 10.801, -13.622], [0.089, 6.024, -13.047], [7.89, 10.335, -12.985], [4.514, 7.061, -12.59], [4.463, 2.445, -12.657], [1.515, 10.78, -11.57], [2.089, 2.146, -11.52], [2.181, 6.459, -11.439], [6.802, 6.784, -11.329], [6.395, 2.202, -10.786], [6.508, 12.773, -10.096], [2.095, 12.912, -10.058], [2.05, 8.686, -9.984], [2.156, 4.289, -9.921], [6.53, 8.858, -9.833], [6.574, 4.531, -9.817], [4.372, 12.904, -8.511], [4.328, 8.648, -8.474], [8.574, 12.966, -8.458], [8.604, 8.68, -8.336], [4.322, 4.318, -8.361], [0.066, 4.347, -8.293], [4.325, 2.106, -6.926], [4.3, 6.5, -6.888], [4.308, 10.8, -6.899], [0.004, 2.137, -6.886], [0.018, 6.516, -6.83], [8.659, 10.858, -6.848], [6.486, 10.809, -5.35], [6.486, 2.162, -5.35], [6.486, 6.486, -5.35], [2.162, 10.809, -5.35], [2.162, 2.162, -5.35], [2.162, 6.486, -5.35], [6.486, 12.971, -3.822], [6.486, 4.324, -3.822], [6.486, 8.647, -3.822], [2.162, 12.971, -3.822], [2.162, 4.324, -3.822], [2.162, 8.647, -3.822], [0.0, 8.647, -2.293], [0.0, 0.0, -2.293], [0.0, 4.324, -2.293], [4.324, 8.647, -2.293], [4.324, 0.0, -2.293], [4.324, 4.324, -2.293], [0.0, 10.809, -0.764], [0.0, 2.162, -0.764], [0.0, 6.486, -0.764], [4.324, 10.809, -0.764], [4.324, 2.162, -0.764], [4.324, 6.486, -0.764], [2.162, 6.486, 0.764], [2.162, 10.809, 0.764], [2.162, 2.162, 0.764], [6.486, 6.486, 0.764], [6.486, 10.809, 0.764], [6.486, 2.162, 0.764], [2.162, 8.647, 2.293], [2.162, 12.971, 2.293], [2.162, 4.324, 2.293], [6.486, 8.647, 2.293], [6.486, 12.971, 2.293], [6.486, 4.324, 2.293], [4.324, 4.324, 3.822], [4.324, 8.647, 3.822], [4.324, 0.0, 3.822], [8.647, 4.324, 3.822], [8.647, 8.647, 3.822], [8.647, 0.0, 3.822], [4.324, 6.486, 5.35], [4.324, 10.809, 5.35], [4.324, 2.162, 5.35], [8.647, 6.486, 5.35], [8.647, 10.809, 5.35], [8.647, 2.162, 5.35], [6.486, 2.129, 6.856], [6.49, 6.524, 6.871], [6.479, 10.792, 6.868], [2.159, 2.154, 6.858], [2.159, 6.499, 6.863], [2.17, 10.808, 6.865], [6.518, 4.32, 8.34], [2.125, 4.324, 8.379], [2.094, -0.005, 8.401], [2.251, 8.653, 8.421], [6.433, 12.942, 8.408], [6.517, 8.666, 8.471], [4.341, 4.205, 9.765], [4.263, 12.917, 9.902], [0.094, 8.764, 9.916], [8.581, 12.957, 9.927], [8.618, 4.33, 9.937], [4.372, 8.641, 10.041], [0.261, 6.558, 11.335], [4.071, 2.178, 11.362], [4.152, 10.814, 11.588], [4.64, 6.25, 11.536], [8.402, 2.13, 11.5], [0.082, 10.885, 11.589], [6.488, 10.899, 12.871], [6.087, 2.503, 12.944], [6.973, 6.653, 13.053], [1.841, 2.787, 13.147], [1.853, 6.274, 13.495], [4.612, 8.247, 13.621], [1.948, 12.277, 13.625], [6.731, 8.648, 14.3], [3.88, 0.126, 14.473], [0.847, 4.323, 14.437], [4.645, 5.025, 14.55], [1.764, 9.156, 14.607], [7.546, 0.678, 14.556], [2.888, 1.431, 14.558], [8.592, 5.681, 14.596], [5.776, 10.033, 14.616], [6.432, 11.586, 14.959], [3.431, 2.972, 14.983], [6.976, 5.544, 14.995], [6.268, 2.607, 15.031], [0.556, 7.209, 15.093], [3.246, 7.004, 15.101], [1.237, 1.274, 14.956], [4.157, 9.973, 15.111], [3.615, 11.621, 15.273], [6.248, 7.081, 15.129], [0.452, 2.774, 15.089], [0.706, 11.129, 15.243], [8.114, 8.458, 15.189], [5.227, -0.216, 15.285], [2.375, 4.222, 15.186], [6.505, 4.128, 15.882], [3.707, 8.519, 15.981], [4.855, 2.96, 15.893], [0.763, -0.202, 15.856], [5.141, 11.069, 16.057], [7.835, 6.747, 16.013], [7.828, 11.594, 15.914], [4.785, 7.085, 15.975], [2.063, 2.5, 15.964], [1.864, 7.136, 16.162], [7.69, 2.785, 15.985], [8.518, 9.911, 16.055], [5.633, 1.298, 16.054], [2.103, 11.568, 16.118], [2.818, 5.635, 16.084], [6.261, 9.004, 16.783], [1.416, 10.063, 16.885], [0.519, 4.672, 16.91], [3.354, 0.57, 17.046], [4.31, 5.687, 17.028], [7.174, 1.362, 16.958], [5.188, 4.262, 16.975], [8.093, -0.016, 16.92], [2.3, 8.642, 16.926], [5.106, 11.028, 17.847], [7.916, 6.785, 17.778], [2.011, 2.598, 17.677], [7.724, 11.545, 17.845], [1.976, 7.278, 17.948], [4.769, 2.717, 17.722], [0.934, -0.138, 17.801], [3.691, 8.5, 17.928], [6.684, 4.196, 17.814], [2.053, 11.472, 17.835], [4.885, 7.208, 17.748], [7.752, 2.824, 17.74], [8.509, 9.938, 17.792], [2.745, 5.632, 17.821], [5.65, 1.208, 17.794], [0.541, 11.354, 18.702], [3.44, 6.986, 18.772], [6.262, 2.664, 18.637], [4.202, 9.876, 18.88], [7.084, 5.594, 18.767], [1.445, 1.24, 18.698], [5.159, -0.287, 18.59], [8.022, 8.414, 18.549], [2.343, 4.119, 18.578], [6.404, 11.514, 18.9], [0.598, 7.239, 18.899], [3.418, 2.69, 18.676], [3.552, 11.474, 18.592], [6.392, 7.203, 18.526], [0.547, 2.778, 18.583], [1.858, 9.366, 19.276], [4.806, 4.741, 19.433], [7.713, 0.702, 19.392], [5.875, 9.854, 19.395], [8.72, 5.577, 19.371], [2.994, 1.169, 19.566], [3.896, -0.268, 19.764], [6.771, 8.405, 19.74], [0.968, 4.144, 19.607], [0.387, 11.491, 20.405], [3.273, 7.185, 20.49], [6.223, 2.776, 20.323], [3.38, 11.045, 20.282], [6.187, 6.777, 20.226], [0.457, 2.585, 20.33], [5.566, -0.279, 20.315], [8.478, 8.388, 20.25], [2.567, 4.156, 20.365], [6.229, 11.04, 20.598], [0.434, 6.747, 20.603], [3.398, 2.613, 20.44], [4.65, 9.862, 20.618], [7.43, 5.594, 20.511], [1.563, 1.223, 20.494], [4.748, 11.452, 21.344], [7.546, 7.231, 21.248], [1.89, 2.781, 21.305], [0.313, 9.887, 21.123], [3.162, 5.58, 21.231], [5.937, 1.229, 21.144], [1.194, -0.244, 21.374], [4.162, 8.387, 21.514], [6.832, 4.151, 21.286], [1.901, 11.074, 21.127], [4.774, 6.721, 21.182], [7.687, 2.564, 21.206], [7.671, 11.05, 21.468], [1.89, 6.783, 21.508], [4.805, 2.629, 21.31], [6.199, 9.317, 22.524], [0.491, 4.721, 22.254], [3.384, 0.694, 22.129], [1.543, 9.89, 22.353], [4.416, 5.58, 22.463], [7.288, 1.171, 22.187], [8.196, -0.247, 21.993], [2.451, 8.415, 22.069], [5.31, 4.122, 22.271], [4.852, 11.325, 23.06], [7.769, 7.029, 22.953], [1.929, 2.642, 23.003], [7.767, 11.483, 23.154], [2.107, 7.156, 23.216], [4.742, 2.645, 23.04], [0.899, -0.215, 23.092], [3.717, 8.4, 23.241], [6.849, 4.156, 23.039], [2.087, 11.552, 22.841], [4.978, 7.228, 22.899], [7.787, 2.678, 22.985], [8.497, 9.894, 22.836], [2.766, 5.542, 22.999], [5.681, 1.203, 22.943], [0.694, 11.091, 23.764], [3.684, 6.734, 23.941], [6.274, 2.676, 23.819], [4.184, 9.948, 24.069], [7.251, 5.6, 23.873], [1.473, 1.213, 23.943], [5.061, -0.152, 23.891], [8.084, 8.482, 23.856], [2.298, 4.103, 23.919], [6.304, 11.517, 24.074], [0.598, 7.113, 23.949], [3.357, 2.605, 23.96], [3.434, 11.661, 23.894], [6.358, 7.194, 23.936], [0.497, 2.748, 23.954]]}, "structure_relaxed_in_r2scan": {"lattice_angstrom": [[8.647, 0.0, 0.0], [0.0, 12.971, 0.0], [1.353, 1.135, 42.648]], "species": ["Sc", "Sc", "Sc", "B", "B", "B", "B", "B", "B", "B", "B", "B", "B", "B", "B", "B", "B", "B", "B", "B", "B", "B", "B", "B", "B", "B", "B", "B", "B", "B", "B", "B", "B", "B", "B", "B", "B", "B", "B", "Sc", "Sc", "B", "B", "Sc", "B", "B", "B", "B", "Sc", "Zn", "Te", "Te", "Te", "Te", "Te", "Te", "Zn", "Zn", "Zn", "Zn", "Zn", "Te", "Te", "Te", "Te", "Te", "Te", "Zn", "Zn", "Zn", "Zn", "Zn", "Zn", "Te", "Te", "Te", "Te", "Te", "Te", "Zn", "Zn", "Zn", "Zn", "Zn", "Zn", "Te", "Te", "Te", "Te", "Te", "Te", "Zn", "Zn", "Zn", "Zn", "Zn", "Zn", "Te", "Te", "Te", "Te", "Te", "Te", "Zn", "Zn", "Zn", "Zn", "Zn", "Zn", "Te", "Te", "Te", "Te", "Te", "Te", "Zn", "Zn", "Zn", "Zn", "Zn", "Zn", "Te", "Te", "Te", "Te", "Te", "Te", "Zn", "Zn", "Zn", "Zn", "Zn", "Zn", "Te", "Te", "Te", "Te", "Te", "Te", "Zn", "Zn", "Zn", "Zn", "Zn", "Zn", "Te", "Te", "Te", "Te", "Te", "Te", "Zn", "Zn", "Zn", "Zn", "Zn", "Sc", "Sc", "B", "B", "B", "Sc", "Sc", "Sc", "B", "B", "B", "B", "B", "B", "B", "B", "B", "B", "B", "B", "B", "B", "B", "B", "B", "B", "B", "B", "B", "B", "B", "B", "B", "B", "B", "B", "B", "B", "B", "B", "B", "Sc", "B", "Sc", "Sc", "B", "B", "B", "B", "B", "B", "B", "B", "B", "B", "B", "B", "B", "B", "B", "B", "B", "B", "B", "B", "B", "B", "B", "B", "B", "B", "B", "B", "B", "B", "B", "B", "B", "B", "B", "Sc", "Sc", "Sc", "B", "B", "B", "B", "B", "B", "B", "B", "B", "B", "B", "B", "B", "B", "B", "B", "B", "B", "B", "B", "B", "B", "B", "B", "B", "B", "B", "B", "B", "B", "B", "B", "B", "B", "B", "B", "Sc", "Sc", "Sc", "B", "B", "B", "B", "B", "B", "B", "B", "B", "B", "B", "B", "B", "B", "B", "B", "B", "B", "B", "B", "B", "B", "B", "B", "B", "B", "B", "B", "B", "B", "B", "B", "B", "B", "B", "B"], "cartesian_positions_angstrom": [[6.337, 12.528, -17.91], [0.59, 8.007, -17.655], [3.492, 3.575, -17.75], [5.347, 7.503, -17.613], [4.406, 8.871, -17.624], [8.17, 3.057, -17.641], [7.345, 4.539, -17.625], [1.531, 0.144, -17.336], [2.483, 11.704, -17.309], [7.748, 10.044, -17.186], [2.308, 5.736, -16.918], [4.983, 1.655, -17.084], [4.2, 11.763, -16.93], [8.542, 0.004, -16.851], [2.18, 1.669, -16.818], [1.855, 10.102, -16.913], [7.984, 5.992, -16.816], [1.056, 3.013, -16.832], [5.766, 4.477, -16.861], [7.728, 1.557, -16.831], [6.928, 7.39, -16.844], [4.97, 10.258, -16.7], [2.897, 8.76, -16.694], [4.986, 6.078, -16.652], [7.935, 11.452, -16.223], [0.371, 9.98, -16.105], [4.772, 0.269, -16.107], [0.702, 1.338, -16.046], [3.302, 10.499, -16.037], [0.862, 6.053, -16.096], [1.55, 4.428, -15.986], [6.57, 5.844, -15.921], [7.522, 8.823, -16.014], [5.263, 2.965, -15.998], [3.634, 1.705, -15.966], [6.284, 1.426, -15.993], [2.316, 7.244, -15.922], [6.496, 10.299, -15.972], [3.534, 6.039, -15.713], [5.056, 8.16, -15.287], [7.973, 3.929, -15.335], [2.963, 4.473, -15.171], [6.165, 0.03, -15.012], [1.038, 11.829, -14.818], [3.896, 3.012, -14.906], [0.885, 7.448, -14.739], [0.167, 8.966, -14.716], [6.991, 11.564, -14.767], [5.086, 4.917, -14.432], [4.106, 0.297, -14.098], [0.435, 1.513, -13.673], [3.445, 10.762, -13.672], [0.151, 6.053, -13.061], [7.878, 10.273, -13.054], [4.518, 7.012, -12.625], [4.518, 2.406, -12.657], [1.492, 10.761, -11.591], [2.148, 2.126, -11.576], [2.209, 6.472, -11.415], [6.821, 6.794, -11.388], [6.358, 2.2, -10.713], [6.478, 12.753, -10.082], [2.066, 12.904, -10.074], [2.055, 8.696, -9.973], [2.155, 4.268, -9.941], [6.544, 8.849, -9.845], [6.594, 4.546, -9.817], [4.344, 12.906, -8.514], [4.346, 8.643, -8.486], [8.552, 12.959, -8.463], [8.607, 8.678, -8.332], [4.327, 4.318, -8.384], [0.081, 4.343, -8.297], [4.322, 2.109, -6.922], [4.298, 6.496, -6.888], [4.307, 10.797, -6.896], [0.003, 2.131, -6.881], [0.021, 6.511, -6.823], [8.658, 10.855, -6.84], [6.486, 10.809, -5.35], [6.486, 2.162, -5.35], [6.486, 6.486, -5.35], [2.162, 10.809, -5.35], [2.162, 2.162, -5.35], [2.162, 6.486, -5.35], [6.486, 12.971, -3.822], [6.486, 4.324, -3.822], [6.486, 8.647, -3.822], [2.162, 12.971, -3.822], [2.162, 4.324, -3.822], [2.162, 8.647, -3.822], [0.0, 8.647, -2.293], [0.0, 0.0, -2.293], [0.0, 4.324, -2.293], [4.324, 8.647, -2.293], [4.324, 0.0, -2.293], [4.324, 4.324, -2.293], [0.0, 10.809, -0.764], [0.0, 2.162, -0.764], [0.0, 6.486, -0.764], [4.324, 10.809, -0.764], [4.324, 2.162, -0.764], [4.324, 6.486, -0.764], [2.162, 6.486, 0.764], [2.162, 10.809, 0.764], [2.162, 2.162, 0.764], [6.486, 6.486, 0.764], [6.486, 10.809, 0.764], [6.486, 2.162, 0.764], [2.162, 8.647, 2.293], [2.162, 12.971, 2.293], [2.162, 4.324, 2.293], [6.486, 8.647, 2.293], [6.486, 12.971, 2.293], [6.486, 4.324, 2.293], [4.324, 4.324, 3.822], [4.324, 8.647, 3.822], [4.324, 0.0, 3.822], [8.647, 4.324, 3.822], [8.647, 8.647, 3.822], [8.647, 0.0, 3.822], [4.324, 6.486, 5.35], [4.324, 10.809, 5.35], [4.324, 2.162, 5.35], [8.647, 6.486, 5.35], [8.647, 10.809, 5.35], [8.647, 2.162, 5.35], [6.487, 2.128, 6.867], [6.49, 6.521, 6.883], [6.48, 10.78, 6.88], [2.162, 2.156, 6.873], [2.156, 6.501, 6.878], [2.17, 10.802, 6.874], [6.497, 4.314, 8.358], [2.113, 4.323, 8.394], [2.097, -0.01, 8.408], [2.293, 8.653, 8.425], [6.421, 12.938, 8.414], [6.55, 8.657, 8.476], [4.327, 4.24, 9.81], [4.258, 12.923, 9.935], [0.133, 8.727, 9.913], [8.573, 12.919, 9.93], [8.592, 4.313, 9.955], [4.418, 8.675, 10.068], [0.319, 6.522, 11.346], [3.954, 2.198, 11.391], [4.224, 10.822, 11.616], [4.702, 6.289, 11.57], [8.287, 2.081, 11.516], [0.141, 10.845, 11.598], [6.603, 10.692, 12.947], [5.937, 2.473, 13.014], [7.081, 6.738, 13.144], [1.617, 2.711, 13.21], [1.838, 6.278, 13.563], [4.594, 8.247, 13.732], [1.889, 12.337, 13.722], [6.718, 8.68, 14.342], [3.897, 0.066, 14.422], [0.889, 4.336, 14.53], [4.645, 5.051, 14.654], [1.725, 9.23, 14.677], [7.51, 0.683, 14.631], [2.92, 1.445, 14.484], [8.602, 5.714, 14.657], [5.727, 10.052, 14.697], [6.389, 11.574, 15.08], [3.412, 2.913, 15.109], [6.991, 5.587, 15.1], [6.255, 2.621, 15.1], [0.539, 7.255, 15.165], [3.228, 7.02, 15.152], [1.293, 1.306, 15.1], [4.13, 9.984, 15.216], [3.549, 11.621, 15.29], [6.239, 7.119, 15.237], [0.443, 2.795, 15.169], [0.618, 11.184, 15.257], [8.094, 8.511, 15.271], [5.196, -0.159, 15.366], [2.395, 4.252, 15.302], [6.494, 4.142, 15.956], [3.659, 8.522, 16.056], [4.856, 2.968, 15.978], [0.73, -0.183, 15.935], [5.06, 11.138, 16.139], [7.819, 6.816, 16.104], [7.79, 11.622, 16.027], [4.771, 7.12, 16.039], [1.998, 2.62, 16.085], [1.873, 7.218, 16.203], [7.682, 2.79, 16.05], [8.504, 9.95, 16.134], [5.636, 1.32, 16.146], [2.05, 11.568, 16.135], [2.809, 5.678, 16.176], [6.253, 9.096, 16.834], [1.37, 10.116, 16.994], [0.532, 4.694, 16.99], [3.293, 0.676, 17.009], [4.313, 5.737, 17.056], [7.147, 1.387, 17.048], [5.166, 4.3, 17.031], [8.077, 0.017, 17.023], [2.26, 8.71, 17.01], [5.06, 11.092, 17.931], [7.897, 6.823, 17.852], [1.973, 2.704, 17.772], [7.681, 11.585, 17.95], [1.981, 7.338, 18.024], [4.774, 2.775, 17.822], [0.955, -0.07, 17.86], [3.64, 8.54, 18.026], [6.629, 4.21, 17.908], [2.056, 11.553, 17.856], [4.847, 7.254, 17.816], [7.728, 2.856, 17.814], [8.451, 9.999, 17.848], [2.793, 5.694, 17.92], [5.62, 1.258, 17.881], [0.556, 11.392, 18.746], [3.414, 7.059, 18.883], [6.267, 2.671, 18.742], [4.16, 9.936, 18.962], [7.051, 5.632, 18.828], [1.469, 1.298, 18.752], [5.1, -0.234, 18.676], [7.992, 8.472, 18.616], [2.413, 4.202, 18.683], [6.364, 11.565, 18.986], [0.573, 7.295, 18.96], [3.408, 2.723, 18.728], [3.521, 11.551, 18.667], [6.352, 7.248, 18.594], [0.496, 2.799, 18.686], [1.836, 9.382, 19.378], [4.755, 4.82, 19.499], [7.741, 0.762, 19.511], [5.824, 9.902, 19.494], [8.689, 5.647, 19.412], [2.978, 1.254, 19.695], [3.857, -0.213, 19.876], [6.725, 8.471, 19.787], [0.953, 4.24, 19.569], [0.377, 11.497, 20.445], [3.261, 7.21, 20.578], [6.267, 2.786, 20.426], [3.334, 11.108, 20.367], [6.163, 6.856, 20.319], [0.482, 2.734, 20.459], [5.52, -0.221, 20.41], [8.429, 8.435, 20.323], [2.479, 4.223, 20.49], [6.187, 11.104, 20.679], [0.424, 6.816, 20.654], [3.442, 2.756, 20.488], [4.59, 9.919, 20.703], [7.379, 5.636, 20.564], [1.487, 1.269, 20.55], [4.702, 11.507, 21.429], [7.542, 7.241, 21.329], [1.952, 2.766, 21.391], [0.264, 9.927, 21.205], [3.104, 5.629, 21.355], [5.866, 1.273, 21.261], [1.111, -0.186, 21.417], [4.099, 8.444, 21.598], [6.777, 4.22, 21.368], [1.865, 11.132, 21.226], [4.757, 6.789, 21.286], [7.739, 2.722, 21.337], [7.638, 11.114, 21.54], [1.858, 6.883, 21.57], [4.82, 2.762, 21.377], [6.17, 9.328, 22.582], [0.459, 4.797, 22.35], [3.383, 0.767, 22.188], [1.485, 9.955, 22.464], [4.381, 5.646, 22.584], [7.266, 1.276, 22.259], [8.144, -0.169, 22.118], [2.399, 8.495, 22.224], [5.304, 4.198, 22.423], [4.841, 11.38, 23.147], [7.733, 7.09, 23.024], [1.953, 2.658, 23.096], [7.721, 11.532, 23.235], [2.02, 7.178, 23.297], [4.728, 2.709, 23.134], [0.887, -0.161, 23.164], [3.725, 8.488, 23.328], [6.861, 4.229, 23.135], [2.068, 11.592, 22.946], [4.948, 7.287, 22.992], [7.788, 2.746, 23.091], [8.426, 9.955, 22.901], [2.737, 5.586, 23.111], [5.673, 1.261, 23.054], [0.67, 11.12, 23.826], [3.632, 6.807, 24.009], [6.262, 2.752, 23.901], [4.184, 10.018, 24.162], [7.248, 5.667, 23.995], [1.46, 1.256, 24.039], [5.06, -0.1, 23.986], [8.01, 8.529, 23.916], [2.279, 4.134, 23.992], [6.276, 11.567, 24.174], [0.546, 7.162, 24.073], [3.361, 2.677, 24.072], [3.425, 11.708, 23.977], [6.35, 7.281, 23.997], [0.504, 2.784, 24.014]]}}], "notes_on_the_results": {"notes": ["the relaxation of cell 1 stopped before it had settled, so those values aren't a fully relaxed interface's", "the search could add or remove atoms at the chemical potentials given, as if from a reservoir, and the interface energy includes what that gained; had the two crystals been their only source, with pure elements left over, the same cells would give 2.45 J/m², or less if those elements reacted in turn", "the calculated gap is 0.2 to 0.4 eV narrower than the measured one"]}, "run_times": ["structure search with the learned potential PET-MAD, 2 runs (305 to 314 atoms): 2,085 to 2,302 s each on 16 vCPUs (AMD EPYC).", "r²SCAN relaxation in our DFT code, 2 runs (305 to 314 atoms): 1,203 to 1,693 s each on 60 vCPUs (AMD EPYC).", "r²SCAN single point in our DFT code (305 atoms): 889 s on 60 vCPUs (AMD EPYC).", "r²SCAN single point in our DFT code (314 atoms): 314 s on 60 vCPUs (Intel Xeon)."]}